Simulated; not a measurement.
{"step": "OSiO* → SiO* + O*", "face": "MnP-type RhSi(011)", "about": "Part of a survey of atoms and small clusters of C, B, Si and P, some with N or O, which a precursor or co-reactant might leave in the thermal atomic layer deposition of RhSi on itself. The slab was cut from the crystal at rev-vdW-DF2's lattice (a = 5.570, b = 3.107, c = 6.393 Å), and is 7.0 Å thick, with its lowest 50% of atoms held and Si outermost. In rev-vdW-DF2 it had the lowest surface energy of 38 endings of 9 low-index faces that aren't polar, each in its smallest cell, at chemical potentials midway between those of the film's equilibria with its two neighbouring solids. In rev-vdW-DF2's tests of this slab with Cl, CO and an adatom, a finer k-mesh than the energies' moved an energy of adsorption by up to 0.02 eV (1.2%), and more held layers by 0.05 eV (3.8%), where the percentages are of those energies' mean size. The film is taken to be this form of the crystal, though it may grow in another, or be amorphous.", "method": "Plane-wave PAW DFT in our DFT code. rev-vdW-DF2 made the structures and vibrations, from starts that learned potentials proposed, and r²SCAN+rVV10, optB88-vdW and RPBE are single points on those structures. optB88-vdW is close kin to rev-vdW-DF2, so their agreement shows little, and RPBE has no dispersion, so it binds large fragments too weakly. A star marks what is adsorbed. Each fragment is alone in its cell on a clean face, where a film that grows is crowded and rough. Energies are electronic, with no zero-point energy unless they say so. The slab is Rh48Si48, with its lowest 48 atoms held, in a cell of 1.58 nm² by 22.5 Å, with a dipole correction. Its k-mesh is 2×2 shifted for structures and 2×2 shifted for energies, which are extrapolated from a Gaussian smearing of 0.2 eV. Each energy had a search for lower electronic states. rev-vdW-DF2's also tested for a magnet, and the other methods have spin only where it found one. Wavenumbers are with the slab held still, so by the reduced mass the stretch of a bond to one of its atoms is too low, by up to about half where that atom is much the lighter. Reactants and products are each at their lowest found, and apart, from runs that aren't among those timed here. Atoms count as bonded within 1.22 times the sum of their covalent radii plus 0.1 Å, and hollows of different stacking aren't told apart.", "search": "The learned potential PET-MAD began 18 scans and 40 guesses with the bonds half made, and refined the lowest, which it also tried at 24 other places. Another learned potential climbed from 32 copies of the lowest tops. DFT tried 3 of the lowest paths, and a lower one may exist. Moves between sites and conformers are taken to be faster than the step. One calculator jumped between all these structures, which is the likely cause of any warning on its trajectory's energy.", "known_errors": ["Against 15 barriers of small molecules on Ru, Rh, Ir and NiAl, derived from measurements (three are those of functionals that match molecular beams, one of them RPBE), the mean absolute error was 0.41 eV (46% of the mean size) in rev-vdW-DF2, 0.50 (55%) in r²SCAN+rVV10, 0.35 (39%) in optB88-vdW and 0.16 (18%) in RPBE. On average rev-vdW-DF2 put the 7 from the gas 0.56 eV (77%) too low, the 5 splittings on the surface 0.29 eV (31%) too low and the 3 recombinations 0.28 eV (22%) too high. In rev-vdW-DF2, 29 differences between them of over 0.2 eV (0.87 on average) were 58% off, and 86% had the right sign. So rev-vdW-DF2 missed our pass mark (0.2 eV and 25%, with differences under 50% off and 85% right in sign). RPBE met it. Trends between faces are barely tested. No measured case had a halogen, a precursor or a large ligand, or was on Mo or a silicide.", "No measured case had B, Si, P, a bare cluster or a C–C scission, and the error in an energy of formation grows with each atom.", "A random 162 steps were searched again on PET-MAD alone, about three times as hard and from another seed. In rev-vdW-DF2 its top was over 0.1 eV lower (about 14% of a typical barrier) in 24, and that much higher in 11. Only 10 of the lower ones were converged saddles that lead to the products, and those were at most 0.5 eV lower.", "As a test of the program alone, VASP made r²SCAN+rVV10 single points on the same structures for 1099 steps of smaller fragments without spin. Its barriers differed from our DFT code's by a mean 0.004 eV (0.6% of their mean size), and by at most 0.03."], "outcome": "The top is a saddle that was converged on DFT's forces, with a negative curvature along its mode. DFT relaxations from its two sides gave the structures before and after it. Those could stop at 0.05 eV/Å, so either may be a shelf and no true minimum.", "top_above_the_reactants_eV": {"rev-vdW-DF2": 1.28, "r²SCAN+rVV10": 1.55, "optB88-vdW": 1.2, "RPBE": 1.2, "range": "0.35 eV, 27% of their mean size (0.35 eV without RPBE)"}, "reaction_energy_eV": {"rev-vdW-DF2": 1.2, "r²SCAN+rVV10": 1.44, "optB88-vdW": 1.16, "RPBE": 1.22, "range": "0.28 eV, 22% of their mean size (0.28 eV without RPBE)", "signs": "agree"}, "rates": {"about": "By transition-state theory, at kT/h over the highest in free energy of the top and the two sides, with no tunnelling, diffusion or count of equivalent paths. Where two fragments meet, a constant is per site, and is to be multiplied by both coverages. The adsorbate's atoms vibrate harmonically on a rigid slab, with imaginary modes and those under 50 cm⁻¹ raised to that, which understates the entropy of what is loosely bound.", "°C": [200, 300, 400], "forward": {"rev-vdW-DF2_zero_point_change_to_the_top_eV": -0.04, "rev-vdW-DF2_prefactor_over_the_top_at_300_°C_per_s": "1.2e+13", "log10_rate_constant_per_s": {"rev-vdW-DF2": [-0.2, 2.2, 3.8], "r²SCAN+rVV10": [-3.1, -0.2, 1.8], "optB88-vdW": [0.6, 2.8, 4.4], "RPBE": [0.6, 2.8, 4.4], "range": [3.7, 3.0, 2.6], "range_without_RPBE": [3.7, 3.0, 2.6]}}, "backward": {"rev-vdW-DF2_zero_point_change_to_the_top_eV": -0.01, "rev-vdW-DF2_prefactor_over_the_top_at_300_°C_per_s": "5.6e+12", "log10_rate_constant_per_s": {"rev-vdW-DF2": [12.0, 12.2, 12.3], "r²SCAN+rVV10": [11.7, 11.9, 12.0], "optB88-vdW": [12.3, 12.4, 12.5], "RPBE": [13.0, 13.0, 13.0], "range": [1.3, 1.1, 1.0], "range_without_RPBE": [0.6, 0.5, 0.5]}}}, "in_rev-vdW-DF2": {"apart": {"OSiO*": "O to 1 Si (×2); Si to 1 Rh and 2 Si", "O*": "O to 1 Rh and 1 Si", "SiO*": "O to 1 Si; Si to 2 Rh and 1 Si"}, "along_the_path": {"before": {"eV_against_the_top_on_the_structures_mesh": -1.2, "parting_O1–Si2_Å": 1.71, "bonded": "O to 1 Si (×2); Si to 2 Rh and 2 Si"}, "top": {"eV_against_the_top_on_the_structures_mesh": 0.0, "parting_O1–Si2_Å": 4.26, "bonded": "O to 1 Si (×2); Si to 2 Rh and 1 Si"}, "after": {"eV_against_the_top_on_the_structures_mesh": -0.08, "parting_O1–Si2_Å": 4.72, "bonded": "O to 1 Rh and 1 Si; Si to 2 Rh and 1 Si; O to 1 Si"}}, "at_the_top": {"bonds_to_the_slab_Å": {"O1–Si(s)": [1.57], "Si2–Rh(s)": [2.38, 2.39], "Si2–Si(s)": [2.61], "O3–Si(s)": [1.72]}, "own_bonds_Å": {"Si2–O3": 1.68}, "bader_charge_e": -1.63, "bader_charges_e": {"O1": -1.31, "Si2": 1.28, "O3": -1.6}, "work_function_eV": {"clean": 4.84, "with_it": 5.34}, "d_band_centre_of_the_bonded_atoms_when_clean_eV": -2.06, "largest_move_of_a_slab_atom_Å": 0.3, "wavenumbers_cm-1": "76i 118 136 214 235 260 536 730 828", "structure_Å": "O1 0.00 0.00 1.63; Si2 -4.20 -0.64 1.29; O3 -3.86 -2.23 1.72; Si(s) -0.80 -0.20 0.29; Rh(s) -2.98 -0.53 -0.75; Rh(s) -5.61 0.46 -0.30; Si(s) -3.28 -2.84 0.23"}}, "run_times": ["a search for a fragment's poses with the learned potential PET-MAD (99 atoms): 449 s on 16 vCPUs (AMD EPYC).", "a search for a step's saddles with the learned potential PET-MAD (99 atoms): 801 s on 16 vCPUs (AMD EPYC).", "rev-vdW-DF2 search for a saddle and its ends in our DFT code, with the learned potential PET-MAD choosing the steps, 2 runs (99 atoms): 637 to 882 s each on 16 vCPUs (AMD EPYC).", "rev-vdW-DF2 relaxation of a slab in our DFT code (96 atoms): 34 s on 16 vCPUs (AMD EPYC).", "rev-vdW-DF2 single point on a slab in our DFT code, with a search for lower electronic states, 3 runs (96 to 99 atoms): 20 to 791 s each on 16 vCPUs (AMD EPYC, Intel Xeon).", "r²SCAN+rVV10 single point on a slab in our DFT code, with a search for lower electronic states, 2 runs (96 to 99 atoms): 98 to 116 s each on 16 vCPUs (AMD EPYC).", "optB88-vdW single point on a slab in our DFT code, with a search for lower electronic states, 2 runs (96 to 99 atoms): 34 to 41 s each on 16 vCPUs (AMD EPYC).", "RPBE single point on a slab in our DFT code, with a search for lower electronic states, 2 runs (96 to 99 atoms): 19 to 29 s each on 16 vCPUs (AMD EPYC).", "searches for saddles and their ends with a learned potential, and not DFT (99 atoms): 25 s on one shared H100.", "rev-vdW-DF2 force constants of an adsorbate by finite differences in our DFT code (99 atoms): 372 s on 16 vCPUs (AMD EPYC)."]}